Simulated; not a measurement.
{"formula": "BaCuIrO6", "space_group": "C2", "property": "Mössbauer parameters", "of": {"nucleus": "193Ir"}, "method": {"name": "r²SCAN", "program": "dft", "known_error": "These runs use the DFT code's usual PAW data, as the ground state did."}, "notes": ["The hyperfine field rests on the calculated magnetic order, leaves out its orbital and dipolar parts, which can be as large, and isn't given as a value. It has hardly been tested at this nucleus, and may be several times off.", "Spin–orbit coupling is left out, which can move the gradients at and beside Ir. In our tests it moved some heavy elements' by next to nothing, and Bi's in Bi₂Se₃ by over half.", "The gradients are those of the magnetic state, whose order, uneven filling of the orbitals or slight distortion can give a site a gradient or an asymmetry that the structure's symmetry forbids.", "The gradient at Ir depends on how its open d shell is filled, which spin–orbit coupling, left out here, can change. In our tests on four salts of Fe with nearly degenerate d orbitals, the splittings were mostly 1.6 to 3 times too large.", "The remaining notes are on the crystal's structure and ground state.", "r²SCAN binds monovalent Cu in oxides too weakly against divalent Cu and the metal, by about 0.1 eV for each Cu atom in our test against measurement. So it makes Cu₂O unstable against CuO and Cu, though the real one is stable.", "The magnetic orders were compared without spin–orbit coupling, which is strong on Ir, and can change which is lowest.", "r²SCAN can choose the wrong magnetic order, or give one to a crystal that really has none."], "caution": "The crystal's structure or ground state is in some doubt; see the notes after the results.", "structure": {"cell": {"a": 5.481, "b": 8.625, "c": 5.624, "beta": 94.76}, "sites": [["Ba", "2a", 0, 0, 0], ["Cu", "2b", 0, 0.7003, 0.5], ["Ir", "2b", 0, 0.358, 0.5], ["O", "4c", 0.1158, 0.5404, 0.6852], ["O", "4c", 0.1589, 0.2459, 0.7319], ["O", "4c", 0.1979, 0.8469, 0.661]], "relaxed_in": "r²SCAN", "starting_structure": "a calculated one from the Alexandria database"}, "values": {"sites": {"Ir": {"isomer_shift_mm_per_s": 1.62, "quadrupole_splitting_mm_per_s": 4.46, "Vzz_1e21_V_per_m2": 28.3, "asymmetry": 0.37, "Vzz_axis": "along b", "contact_hyperfine_field_T": null}}}, "ground_state": {"method": "r²SCAN", "program": "dft", "energy_above_hull_meV_per_atom": 76, "magnetic_order": "antiferromagnetic"}, "notes_on_the_results": {"notes": ["The parameters are for atoms at rest. Velocities are for the γ ray of 73 keV. The splitting has the sign of eQVzz, for the ground level's tabulated quadrupole moment Q of +751 mb (Stone, IAEA, INDC(NDS)-0833, 2021).", "At Ir the calculation gives a contact hyperfine field of size 50.1 T.", "By Löwdin's projections in the DFT code, Ir's d orbitals hold 6.46 electrons, and dxy + dx²−y² − (dxz + dyz)/2 − dz² is +0.10, with z along the axis of Vzz. These counts move charge from anions to cations, so they compare only between sites with like neighbours, and to about 0.03 electron. A positive imbalance makes Vzz more positive, but uneven p orbitals, which aren't counted, often outweigh it.", "The isomer shift is against Ir metal, from the density at the nucleus by a straight line that is fitted to the measured shifts of 7 sites. So few sites make the known error itself unsure, and five of them are complex ions, which we calculated in salts of our own choice.", "The remaining notes are on the crystal's structure and ground state.", "Without a U, the gap in r²SCAN of a compound with moments on an open d shell can be several times too narrow.", "We don't give the band gap with spin–orbit coupling, which is in doubt."]}, "run_times": {"this_property": ["r²SCAN single point with electric field gradients (18 atoms, 150 k-points, spin-polarised): 63 s on 16 vCPUs (Intel Xeon).", "r²SCAN single point (18 atoms, 150 k-points, spin-polarised): 57 s on 16 vCPUs (AMD EPYC).", "Together these used 32 vCPU-minutes."]}}